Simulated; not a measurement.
{"formula": "Y3Ge4", "space_group": "Cmcm", "property": "Seebeck coefficient against doping and temperature", "of": {"carriers": "holes"}, "method": {"name": "Boltzmann equation at a constant relaxation time, on HSE06's bands with spin–orbit coupling, as our own script fitted them to its levels and r²SCAN's", "program": "The DFT code and BoltzTraP2 26.3.1", "known_error": "In our tests on five undoped semimetals at 300 K, it had the wrong sign in two, and missed the measured coefficients by 8 to 79 μV/K, while it gave another, Fe₂VAl, a false gap of about 1 eV. In later tests with the DFT code on ScAs and WSi₂, whose bands overlap by over 1 eV, it had the right signs, and missed their small coefficients by up to 7 μV/K. Our only test on a doped crystal whose bands overlap by over 0.1 eV in r²SCAN was Cu₃SbSe₄, which is really a semiconductor, and there it missed measured coefficients by up to 370 μV/K."}, "notes": ["Each mass is that of one parabolic band with as many holes and the same conductivity or Seebeck coefficient. Those are of the holes alone, and count the undoped crystal's own among them. The Seebeck mass is null where no such band was found.", "The values without an axis are for grains of all orientations side by side.", "While one sign of carrier conducts, the coefficient depends on how the relaxation time changes with energy, and not on its length. The second set of values has scattering in proportion to the density of states, which in doped crystals missed measurements by more, nearly always falling short, and sometimes had the wrong sign. Among undoped semimetals it had the measured sign in CoSi, NbP, NbAs, TaAs and ScAs, but on r²SCAN's bands not in Fe₂VAl.", "Doping only moves the Fermi level in the static crystal's bands, which is crude at 10²¹ per cm³. Phonon drag and polarons are left out, and whether the crystal can be so doped or so heated isn't calculated."], "caution": "Some of these results are doubtful; see the notes after them.", "values": {"seebeck_coefficient_microvolt_per_K": null}, "structure": {"cell": {"a": 4.076, "b": 10.673, "c": 14.266}, "sites": [["Y", "4c", 0, 0.0459, 0.25], ["Y", "8f", 0, 0.3308, 0.0966], ["Ge", "4a", 0, 0, 0], ["Ge", "4c", 0, 0.7729, 0.25], ["Ge", "8f", 0, 0.3797, 0.6091]], "relaxed_in": "r²SCAN", "starting_structure": "a calculated one from the Materials Project"}, "ground_state": {"method": "r²SCAN", "program": "dft", "energy_above_hull_meV_per_atom": 1, "magnetic_order": "none"}, "notes_on_the_results": {"notes": ["The interpolation misses further points by about 19 meV, which is more than our check allows. So the figures are only a guide, and aren't counted as this crystal's values.", "The bands are r²SCAN's, corrected by a fit to HSE06's own levels at 48 k-points. Near the edges the fit misses a point that is left out of it by about 12 meV, on average.", "The bands have an overlap of 1.80 eV, against an overlap of 1.55 eV in r²SCAN with spin–orbit coupling. A narrow gap or an overlap can change much with the method, and these results with it. HSE06 was made self-consistent on a thin k-mesh, which can widen a narrow gap by about 0.05 eV.", "Within 0.3 eV of their top, the valence bands have maxima at a point near k = (0, 0.85, 0) (2 valleys) and at a point near k = (0.14, 0.99, 0.5) (2 valleys, 0.16 eV lower). Here k is in the reciprocal axes of the conventional cell. Valleys with a barrier of under 15 meV between them count as one.", "BoltzTraP2 interpolated the bands from 783 k-points that symmetry leaves distinct, and misses further points in and around the overlap by about 19 meV.", "If the real crystal has a gap, even HSE06 may leave it too narrow or closed, since the structure was relaxed without one, which can move the bonds that set it.", "The undoped crystal's own electrons and holes change the coefficient by 10 μV/K or more up to 10²¹ per cm³ at 300 K, up to 10²¹ at 600 K and up to 10²¹ at 900 K, and the second set's often at heavier doping and lower temperature too. Those values hang on the overlap, and on giving electrons and holes the same relaxation time.", "The undoped values hang on the overlap, and the coefficient above all on the assumption that electrons and holes have the same relaxation time. At 300, 600 and 900 K the two sets disagree even in its sign, so the bands alone don't settle it.", "The highest power factor is sought among the dopings of 10¹⁷ to 10²¹ per cm³ that give the coefficient the carriers' own sign, and leave the Fermi level within 0.5 eV of the overlap. At 300, 600 and 900 K it is still rising at one of those limits. At 300, 600 and 900 K its coefficient is under 100 μV/K in size, so the carriers' own conduction of heat would leave a poor thermoelectric."]}, "run_times": {"this_property": ["r²SCAN+SOC single point with band energies, 16 runs (14 atoms, 160 k-points): from 22 s (bands at 6 k-points) to 60 s (bands at 64 k-points) on 16 vCPUs (AMD EPYC), summing to 12 min.", "Gaussian-process model of a hybrid's correction to the bands, 4 runs: 2 s each on 4 vCPUs (AMD EPYC), summing to 8 s.", "HSE06+SOC single point with band energies, 4 runs (14 atoms, 12 k-points, light settings): from 9.1 min (bands at 9 k-points) to 12 min (bands at 12 k-points) on 32 vCPUs (AMD EPYC), summing to 44 min.", "BoltzTraP2, band interpolation and Boltzmann transport (14 atoms, 22 bands, 783 irreducible k-points): 46 s on 4 vCPUs (AMD EPYC).", "BoltzTraP2, band interpolation and search for valleys (14 atoms, 22 bands, 783 irreducible k-points): 27 s on 4 vCPUs (AMD EPYC).", "Together these used 27 vCPU-hours."]}}